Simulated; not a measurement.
{"formula": "Na2LiNpBr6", "space_group": "R3", "property": "magnetic ordering temperature, exchange couplings and magnons", "method": {"name": "r²SCAN+U (U = 1 eV on Np) fit to collinear orders' energies, with a classical Monte Carlo", "program": "The DFT code and UppASD 6.0.2", "known_error": "Our tests had too few crystals with such spins to give its error."}, "notes": ["These values belong to the calculated collinear order, which may well not be the real one, and another order would have others.", "The couplings are from the energies of collinear orders, with the relaxed crystal held. 10 runs were made, in cells of up to 40 atoms. The k-meshes have 12 to 25 points.", "The Curie–Weiss temperature is much rougher than an ordering temperature, and can have the wrong sign where couplings compete.", "With the same couplings, quantum spins S would have mean-field and Curie–Weiss temperatures (S + 1)/S times as large as these classical ones.", "With a U the couplings and magnons may still be too strong. Classical spins order too low, which can hide that in the temperature.", "The remaining notes are on the crystal's structure and ground state.", "The ground state's moments on neptunium are the spins alone, without the orbital moments that spin–orbit coupling brings. The real moments on neptunium, and their order, may be quite different, or they may vanish.", "r²SCAN+U can choose the wrong magnetic order, or give one to a crystal that really has none."], "caution": "Some of these results are doubtful; see the notes after them.", "values": {"curie_temperature_K": null}, "structure": {"cell": {"a": 7.277, "c": 19.861}, "sites": [["Na", "3a", 0, 0, 0], ["Na", "3a", 0, 0, 0.4971], ["Li", "3a", 0, 0, 0.2002], ["Np", "3a", 0, 0, 0.6926], ["Br", "9b", 0.0318, 0.6881, 0.2661], ["Br", "9b", 0.0403, 0.3531, 0.7706]], "relaxed_in": "r²SCAN+U (U = 1 eV on Np)", "starting_structure": "a calculated one from the Alexandria database"}, "ground_state": {"method": "r²SCAN+U", "program": "dft", "energy_above_hull_meV_per_atom": 32, "magnetic_order": "ferromagnetic", "kind_of_order_is_decided_in_this_method": false}, "notes_on_the_results": {"notes": ["Because of the f moments of Np, none of the figures below is given as a value.", "They are fitted to E = −Σ J e·e over pairs of unit vectors, so a positive J favours parallel spins. There are 2 couplings, out to 7.8 Å, which take in those of longer bonds. The fit misses the energies by 0.00 meV per spin, where those energies span 0.13 meV per spin. The spins are Np 4.0 μB, by the orders' net moments. Spin–orbit coupling is left out, and the functional describes the f moments of Np badly, so what follows may be far from the truth.", "The chief couplings in meV, each with the first atom's number of such neighbours: Np–Np +0.01 (6 at 7.28 Å), +0.02 (6 at 7.84 Å).", "All of one atom's couplings add up to: Np +0.17 meV.", "In the model this order is stable against every small turn, so no spiral, canting or other order lies lower.", "In a classical Monte Carlo (UppASD) it orders at 0.50 K, against 0.65 K in mean field. The Curie–Weiss temperature is +0.65 K for these classical spins.", "Magnons, by UppASD's linear spin-wave theory without anisotropy: their band is 0.13 meV wide, and the stiffness D of ħω = Dq² is 0.74 meV Å², the geometric mean of three principal values that run from 0.54 to 1.4. That is an exchange stiffness A of 0.00 pJ/m.", "The remaining notes are on the crystal's structure and ground state.", "The magnetic order is undecided, since the lowest states are too close to rank with confidence. The spins lie 7.3 Å or more apart and hardly couple, so they would be paramagnetic at all but the lowest temperatures."]}, "run_times": {"this_property": ["r²SCAN+U single point, 8 runs (spin-polarised): from 23 s (20 atoms, 18 k-points) to 2.3 min (40 atoms, 12 k-points) on 16 vCPUs, summing to 8.0 min.", "r²SCAN+U single point, 2 runs (20 atoms, 25 k-points, spin-polarised): 95 s to 2.5 min each on 4 vCPUs (Intel Xeon).", "UppASD, classical Heisenberg Monte Carlo temperature scan with the model's ground state and spin waves (1 spin and 6 couplings per cell, supercells of some thousands of spins): 24 s on 16 vCPUs (AMD EPYC).", "Together these used 2.5 vCPU-hours."]}}